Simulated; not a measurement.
{"formula": "SiC", "space_group": "P6_3mc", "property": "point defect", "of": {"defect": "Co on Si's site", "site": ["Si", "2b", "1/3", "2/3", 0.2501]}, "method": {"name": "HSE06 supercell at one k-point, with the atoms relaxed from where r²SCAN left them after a search in PBEsol, and corrected for its size, with r²SCAN's changes of energy in a larger supercell of 184 atoms", "program": "VASP 6.6.1, with our DFT code for the band gap and the permittivities, and pydefect 0.10.1 for the correction", "known_error": "Twelve levels of V to Ni in five semiconductors, none an oxide or halide, lay 0.2 eV too near the valence band on average and up to 0.75; those tests had no larger supercell and no relaxation in the hybrid."}, "notes": ["Where Co has a partly filled d or f shell, its levels are less sure, since its starting structures and spins are r²SCAN's, and a hybrid too can misplace such a shell.", "Only the nearest neighbours are listed, so longer bonds may be left out. An element's sites are numbered in the order in which the structure lists them.", "The remaining notes are on the crystal's structure and ground state.", "A crystal with this formula and space group has been made, but this one began from another, predicted structure, and needn't have the same arrangement of atoms.", "The gap in r²SCAN is typically 20 to 30% too narrow, by our tests."], "caution": "Some of these results are doubtful; see the notes after them.", "structure": {"cell": {"a": 3.078, "c": 10.076}, "sites": [["Si", "2a", 0, 0, 0], ["Si", "2b", "1/3", "2/3", 0.2501], ["C", "2a", 0, 0, 0.1874], ["C", "2b", "1/3", "2/3", 0.4381]], "relaxed_in": "r²SCAN", "starting_structure": "a calculated one from the Alexandria database"}, "values": {"host_band_gap_eV": 3.14, "stable_charges": [1, 0, -1, -2], "transition_levels": [{"charges": "+1/0", "above_valence_band_eV": 0.9, "below_conduction_band_eV": 2.24}, {"charges": "0/-1", "above_valence_band_eV": 1.27, "below_conduction_band_eV": 1.88}, {"charges": "-1/-2", "above_valence_band_eV": 1.8, "below_conduction_band_eV": 1.35}], "capture_of_a_carrier": {"charge_before": -2, "captures": "hole", "zero_phonon_line_eV": 1.8, "relaxation_energy_eV": 0.33, "mean_phonon_energy_meV": 84, "huang_rhys_factor": 3.9, "classical_barrier_to_nonradiative_capture_eV": 1.66, "emission_peak_if_radiative_eV": 1.47, "emission_width_at_300_K_eV": 0.4}}, "ground_state": {"method": "r²SCAN", "program": "our DFT code", "energy_above_hull_meV_per_atom": 0, "magnetic_order": "none"}, "notes_on_the_results": {"notes": ["Charges from +1 to −3 were calculated, in a supercell of 96 atoms whose images lie 10.1 Å apart. There, at one mean-value k-point, away from Γ, VASP relaxed 46 defect structures with PBEsol, and then, with r²SCAN, the best at each charge that the defect held. A relaxation stops, often at its first step in the second functional, once it is predicted to gain under 4 meV more in the first or 8 meV in the second, and that gain is counted. One that runs out of steps may have up to 50 meV left. The size correction (after Kumagai and Oba) uses a static permittivity of 9.8 to 10.4 by axis. Each of two sites of Si had its own search through the charges. The numbers here are for the site Si2, on which the defect costs least in r²SCAN, to within 0.05 eV, at a charge of 0.", "VASP then relaxed the perfect cell and five of the defect's structures in HSE06, on the same lattice. The perfect cell's atoms hardly moved. The valence-band top is the perfect cell's highest level, moved by r²SCAN's step from its k-point to the true top, and the gap of 3.1 eV is HSE06's by our DFT code.", "With r²SCAN, VASP also relaxed the states that are stable or nearly so in a larger supercell, of 184 atoms whose images lie 13.0 Å apart, and corrected them likewise. That changed their energies by −0.04 eV at +1, +0.02 eV at 0, 0.00 eV at −1 and −0.04 eV at −2. HSE06 wasn't run in that cell, and its energies at those charges are given the same changes.", "As the Fermi level rises through the gap, the defect's charge goes from +1 to 0, then −1, then −2. (+1/0) lies 0.90 eV above the valence-band top and 2.24 eV below the conduction-band bottom. (0/−1) lies 1.27 eV above the valence-band top and 1.88 eV below the conduction-band bottom. (−1/−2) lies 1.80 eV above the valence-band top and 1.35 eV below the conduction-band bottom.", "Counting from the valence-band top, the study from r²SCAN's energies, in the same gap, has (+1/0) at 1.32 eV; (0/−1) at 1.73 eV; (−1/−2) at 2.22 eV.", "At a charge of −1, with two unpaired electrons and 86% of the atoms' spin on one Co, it has 4 C at 1.96 to 1.99 Å, where Si had 4 C at 1.89 Å. At a charge of −2, with three unpaired electrons and 94% of the atoms' spin on one Co, it has 4 C at 2.03 Å, where Si had 4 C at 1.89 Å. At a charge of 0, with one unpaired electron and 77% of the atoms' spin on one Co, it has 4 C at 1.92 to 1.95 Å, where Si had 4 C at 1.89 Å. At a charge of +1, it has 4 C at 1.87 Å, where Si had 4 C at 1.89 Å.", "The defect's own relaxation in HSE06 gained 0.00 eV at +1, 0.01 eV at 0, 0.02 eV at −1, 0.02 eV at −2 and 0.02 eV at −3.", "At a charge of −2 the defect can capture a hole from the valence-band top, which frees 1.80 eV. The atoms then move, by 0.8 amu^½ Å in mass-weighted distance, and give 0.33 eV to phonons, so the emission peaks at 1.47 eV. Of that relaxation, 0.10 eV is the correction for the cell's size, mostly for the ions' polarisation beyond it. The motion and its forces are only those within the cell. By the forces that set off that motion, the phonons' mean energy is 84 meV, and so the Huang–Rhys factor is 3.9. That makes the band 0.39 eV wide at half its height in the cold, and 0.40 eV at 300 K. The two states' parabolas cross 1.7 eV up, which is the classical barrier to capture without light. Any error in HSE06's gap passes into these energies. Stiff modes rule the phonons' mean energy, so the Huang–Rhys factor is a lower bound. This isn't the light of a transition within Co's own d or f shells, which wasn't calculated. In our one test, HSE06 put the emission of C in GaN 0.6 eV too low.", "The levels on the other site are only for information, and are from r²SCAN's energies in the first supercell, counted from HSE06's valence-band top. On Si1 it costs 0.02 eV more in mid-gap, and has (+1/0) at 1.26 eV; (0/−1) at 1.82 eV; (−1/−2) at 2.26 eV.", "HSE06 often makes so wide a gap too narrow, by a few tenths of an eV or, in the widest, by over 2 eV, so levels may lie further from one edge or both than is given, and one just inside the true gap may be missed.", "The remaining notes are on the crystal's structure and ground state.", "Another structure of this formula is level with the crystal within the error of its estimate. The estimate rests on a stored DFT result in VASP's r²SCAN, shifted by a fit to the scale of our DFT code's r²SCAN. Only the shift depends on a structure that a learned potential relaxed."]}, "run_times": {"this_property": ["Our DFT code, r²SCAN single point (8 atoms, 192 k-points): 10 s on 4 vCPUs (Intel Xeon).", "Our DFT code, HSE06 single point with band energies (8 atoms, 192 k-points, bands at 2 k-points): 10 s on 16 vCPUs (Intel Xeon).", "Our DFT code, r²SCAN single point with band energies (8 atoms, 300 k-points, bands at 4 k-points): 7 s on 4 vCPUs (Intel Xeon).", "Our DFT code, r²SCAN DFPT Γ-point phonons, permittivity and Born charges with their ground state (8 atoms, 192 k-points, 192-point k-mesh for the density and further k-points of its own for the field's response): 13 s on 16 vCPUs (Intel Xeon).", "pydefect, finite-size charge corrections, 61 runs: 1 to 4 s each on 4 vCPUs (AMD EPYC), summing to 2.6 min.", "Its runs, timed or not, include those on the perfect crystal, and the semilocal search for the defect's structures."]}}